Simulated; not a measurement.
{"material": "amorphous Ge₃₈Sb₁₉Se₄₃", "nominal_atomic_percent": {"Ge": 38.0, "Sb": 19.0, "Se": 43.0}, "how_its_cells_were_made": "A learned potential (a NEP) cooled 6 melts of about 100 atoms (starting temperature 1200 K) at 0.7 K/ps, under 0.3 GPa, and another, PET-MAD, annealed them. VASP, in r²SCAN+rVV10 without spin, then relaxed each glass's atoms and volume at 0 K. The melts were cooled under a load, which was chosen to bring six trial glasses near their measured densities. So fast a quench leaves more disorder than a real glass has, and the composition may really crystallise or unmix.", "cells": 6, "density": {"method": "The volume that VASP's r²SCAN+rVV10 gave after the learned potential's quench.", "known_error": "It was about 4% under the measured density in 32 chalcogenide glasses and films.", "g_per_cm3": 5.04}, "thermal_conductivity": {"method": "Calculated by the harmonic theory of Allen and Feldman, in r²SCAN+rVV10 without spin, by our plane-wave PAW DFT code. That relaxed each cell's atoms again at its volume, to 0.003 eV/Å, and found its force constants by perturbation theory, at 300 eV and Γ. They were interpolated to 4×4×4 wavevectors, with the long-ranged forces of the Born charges. Those forces are left out in cells 1, 3 and 5, and the levels there are smeared by 0.05 eV. A mode's diffusivity sums its couplings to the others by the heat flux, and we gave that sum's delta function a Gaussian's standard deviation of 0.38 to 0.41 meV, which is four spacings of the lower half of the modes. The modes have Bose–Einstein statistics, and the structure is frozen at every temperature. Anharmonicity, the long free paths of sound waves, any electrons' heat and a film's interfaces are left out.", "known_error": "It usually reads low, and it failed its check on changes. For about 35 chalcogenide glasses and films at room temperature, it gave a median of about 0.75 of the measured value, and 0.6 to 1.15 for eight in ten. Most bulk selenides read about 0.7, as did Ge₂Sb₂Te₅, the best-measured film, while one laboratory's films and two Te-rich glasses mostly read high. It followed the changes among bulk Ge–Ga–Se glasses, but among like tellurides it did worse than assuming none. Other temperatures are unchecked, and many such glasses soften or crystallise below 600 K.", "numerical_tests": "In tests on about ten chalcogenide cells, another k-point moved the value at 300 K by up to 4%, and the recommended 500 eV by about 1% at most. Leaving out the Born charges' forces lowered it by 2 to 6%. VASP's force constants, with our own sum, gave 7% more in one cell. Twice the atoms moved GeSe₂'s by −1 ± 3%.", "at_300_k_w_per_m_k": 0.173, "its_standard_error_over_the_cells": 0.005, "by_cell_at_300_k_w_per_m_k": {"1": 0.183, "2": 0.178, "3": 0.172, "4": 0.173, "5": 0.182, "6": 0.153}, "thermal_diffusivity_at_300_k_mm2_per_s": 0.122, "by_temperature_w_per_m_k": {"100 K": 0.157, "150 K": 0.167, "200 K": 0.171, "250 K": 0.172, "300 K": 0.173, "400 K": 0.175, "500 K": 0.175, "600 K": 0.175}, "notes_on_the_results": {"cautions": ["Cell 1: Its response to a field was very uneven, or off by over 10% by the program's estimate, so it was run again without the field."]}}, "minimum_thermal_conductivity": {"method": "Cahill and Pohl's formula, for comparison, with the speeds of sound from Voigt's averages of VASP's r²SCAN+rVV10 elastic constants. For those a learned potential proposed how the ions follow a strain.", "known_error": "It reads high. For about 35 chalcogenides, the value at 300 K was a median 1.3 times the measured one, and 1.1 to 2.1 for eight in ten. Such cells' Young's moduli average about 14% under the measured ones, so the speeds are probably a little low.", "longitudinal_and_transverse_speeds_km_per_s": [2.73, 1.53], "at_300_k_w_per_m_k": 0.34, "at_high_temperature_w_per_m_k": 0.35}, "thermodynamics": {"method": "Our harmonic sums over the same r²SCAN+rVV10 modes of our DFT code, at constant volume.", "known_error": "They weren't checked against measurements. They leave out anharmonicity, expansion, the glass transition and the configurational entropy.", "heat_capacity_j_per_g_k": {"100 K": 0.211, "150 K": 0.249, "200 K": 0.267, "250 K": 0.276, "300 K": 0.281, "400 K": 0.287, "500 K": 0.29, "600 K": 0.291}, "vibrational_entropy_at_300_k_j_per_k_and_mole_of_atoms": 41.2, "zero_point_energy_mev_per_atom": 25.3}, "vibrations": {"method": "Our sums over the same harmonic r²SCAN+rVV10 modes and Allen–Feldman diffusivities of our DFT code, with the cells pooled. A participation ratio is 1 where all atoms share a mode's energy equally.", "known_error": "They weren't checked against measurements. In four cells of various glasses, VASP's wavenumbers agreed within about 5 cm⁻¹ (root mean square). So small a cell describes the lowest band poorly, and overstates a localised mode's participation ratio.", "columns": ["per cent of the modes", "their mean diffusivity in mm²/s", "per cent of the conductivity at 300 K", "their mean participation ratio at Γ", "per cent of the infrared intensity at Γ, by the Born charges of cells 2, 4 and 6"], "by_wavenumber_per_cm": {"0 to 20": [1.4, 0.698, 8.1, 0.35, 0.1], "20 to 40": [7.2, 0.335, 20.6, 0.44, 2.0], "40 to 60": [10.8, 0.245, 22.7, 0.48, 3.2], "60 to 80": [12.1, 0.183, 18.9, 0.49, 5.6], "80 to 100": [11.0, 0.132, 12.3, 0.45, 5.7], "100 to 120": [7.6, 0.085, 5.4, 0.35, 5.6], "120 to 140": [5.1, 0.051, 2.1, 0.23, 7.3], "140 to 160": [5.4, 0.046, 2.1, 0.2, 6.9], "160 to 180": [6.6, 0.041, 2.2, 0.19, 13.0], "180 to 200": [7.2, 0.034, 2.0, 0.18, 10.8], "200 to 220": [7.1, 0.027, 1.5, 0.15, 12.0], "220 to 240": [5.9, 0.021, 1.0, 0.12, 7.3], "240 to 260": [5.3, 0.016, 0.7, 0.1, 9.8], "260 to 280": [3.9, 0.012, 0.3, 0.08, 6.3], "280 to 300": [2.8, 0.007, 0.1, 0.06, 3.1], "300 to 320": [0.5, 0.005, 0.0, 0.04, 1.2]}}, "dielectric_response": {"method": "Perturbation theory in r²SCAN+rVV10 by our DFT code, on one shifted k-point, with the ions' part from the harmonic modes at Γ. One soft mode can dominate that part in a cell, so these are medians over cells 2, 4 and 6.", "known_error": "These weren't checked against measurements, and defect levels in a quenched cell's gap can inflate them. In 99 chalcogenide cells the electronic constant was a median 6% above that of a method in VASP, and the static one 9%. In cells 2, 4 and 6, the program warned that the k-points may be too few for this response.", "electronic_dielectric_constant": 13.5, "static_dielectric_constant": 22.7, "mean_born_charges_e": {"Ge": 1.73, "Sb": 1.31, "Se": -2.02}}, "run_times": ["r²SCAN+rVV10 relaxation, perturbation theory with a field and Allen–Feldman sums in our DFT code, 4 runs (97 to 103 atoms): 1,044 to 1,232 s each on 16 vCPUs (AMD EPYC).", "r²SCAN+rVV10 relaxation, perturbation theory and Allen–Feldman sums in our DFT code, 3 runs (97 atoms): 713 to 894 s each on 16 vCPUs (AMD EPYC)."]}